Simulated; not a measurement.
{"material": "amorphous Sn₃₈In₃₅Si₂₇ oxide", "nominal_atomic_percent": {"In": 12.39, "O": 64.6, "Si": 9.56, "Sn": 13.45}, "how_its_cells_were_made": "The learned potential PET-MAD-S 1.6 cooled 6 melts of about 98 atoms (starting temperature 3500 to 4300 K) at 77 to 95 K/ps, with its pressure corrected to DFT's, to 45% of their starting temperature, and then to 300 K in a few ps. VASP, in r²SCAN+rVV10 without spin, then relaxed each glass's atoms and volume at 0 K. Springs kept the hot anions from pairing. So fast a quench leaves more disorder than a real glass has, and the composition may really crystallise or unmix.", "cell": "Number 3 of 6. One cell's values scatter about the glass's.", "atoms_in_the_cell": {"In": 12, "O": 62, "Si": 9, "Sn": 13}, "structure": {"method": "A learned potential's quench, last relaxed in r²SCAN+rVV10 by our DFT code.", "cubic_cell_side_angstrom": 10.705, "positions_angstrom": {"In": [[6.59, 8.0, 4.09], [2.26, 4.01, 3.18], [7.87, 10.68, 6.32], [8.59, 7.86, 7.9], [7.96, 3.25, 9.73], [7.09, 6.98, 0.67], [3.12, 7.65, 3.0], [0.46, 2.96, 0.37], [1.29, 9.34, 8.85], [2.76, 4.56, 8.43], [5.25, 4.24, 0.99], [10.59, 1.35, 3.72]], "O": [[5.96, 7.37, 9.47], [6.87, 1.65, 5.59], [7.36, 3.01, 0.98], [10.06, 5.51, 6.5], [4.86, 0.64, 7.07], [6.35, 3.56, 8.16], [2.86, 7.36, 5.21], [2.02, 4.89, 6.32], [7.3, 9.63, 8.17], [9.1, 3.78, 8.06], [8.86, 6.8, 9.61], [9.97, 9.38, 8.4], [9.24, 6.78, 1.33], [6.54, 9.99, 4.8], [7.16, 8.47, 2.13], [6.12, 5.64, 2.29], [9.84, 2.54, 2.17], [8.2, 6.57, 4.3], [1.37, 0.81, 8.23], [4.46, 1.56, 10.1], [1.84, 7.79, 7.66], [2.53, 9.84, 5.91], [5.48, 0.87, 1.69], [7.13, 2.93, 3.37], [4.25, 5.76, 7.47], [8.67, 4.68, 2.81], [0.7, 6.45, 10.46], [0.2, 2.97, 6.05], [9.81, 1.76, 9.9], [0.5, 8.24, 5.46], [3.46, 5.56, 3.57], [1.84, 2.02, 3.55], [3.93, 3.1, 2.12], [0.98, 6.87, 2.46], [1.16, 3.45, 9.08], [7.08, 1.17, 9.96], [8.65, 9.47, 0.12], [1.81, 1.28, 0.85], [1.55, 4.57, 1.29], [2.6, 10.05, 2.26], [10.68, 10.57, 2.16], [6.84, 5.08, 10.37], [7.91, 4.12, 5.66], [3.09, 6.89, 1.06], [0.42, 4.87, 4.19], [1.06, 9.37, 0.14], [8.97, 1.12, 7.62], [4.23, 4.79, 9.91], [9.96, 10.69, 5.12], [5.6, 9.82, 10.48], [8.23, 0.52, 2.96], [5.78, 6.37, 5.04], [4.47, 0.93, 4.17], [9.68, 8.51, 3.49], [5.11, 8.56, 6.78], [4.61, 8.79, 3.76], [9.64, 4.46, 0.03], [5.03, 3.9, 5.18], [7.58, 6.01, 7.47], [3.4, 9.83, 8.89], [8.64, 8.68, 5.94], [3.6, 2.82, 7.54]], "Si": [[8.59, 4.83, 6.9], [5.7, 0.69, 0.03], [8.34, 3.22, 2.23], [9.92, 9.06, 5.02], [1.64, 6.22, 1.07], [1.97, 8.32, 6.16], [9.82, 6.07, 10.64], [1.33, 10.44, 1.25], [0.51, 4.57, 5.8]], "Sn": [[6.88, 4.92, 4.13], [5.47, 2.61, 6.64], [5.81, 5.49, 8.69], [5.3, 9.08, 8.66], [6.44, 1.05, 3.64], [3.44, 1.2, 2.4], [3.95, 5.67, 5.51], [8.73, 0.03, 9.35], [10.62, 2.26, 7.95], [4.47, 9.94, 5.46], [9.85, 6.3, 3.22], [8.83, 9.6, 2.01], [3.35, 1.08, 8.47]]}}, "density": {"method": "The volume that VASP's r²SCAN+rVV10 gave after the learned potential's quench.", "known_error": "It was 4% from the measured density (root mean square) in 45 oxide glasses and dense films.", "g_per_cm3": 5.64}, "thermal_conductivity": {"method": "Calculated by the harmonic theory of Allen and Feldman, in r²SCAN+rVV10 without spin, by our plane-wave PAW DFT code. That relaxed the cell's atoms again at its volume, to 0.003 eV/Å, and found its force constants by perturbation theory, at 500 eV and Γ. They were interpolated to 4×4×4 wavevectors, with the long-ranged forces of the Born charges. A mode's diffusivity sums its couplings to the others by the heat flux, and we gave that sum's delta function a Gaussian's standard deviation of 1.2 meV, which is four spacings of the lower half of the modes. The modes have Bose–Einstein statistics, and the structure is frozen at every temperature. Anharmonicity, the long free paths of sound waves, any electrons' heat and a film's interfaces are left out.", "known_error": "It usually reads low, and it failed its check on films. For about 55 bulk oxide glasses at room temperature, it gave a median 0.8 of the measured value, and 0.65 to 1.1 for eight in ten. About a quarter of those were measured as diffusivities, which we multiplied by our own heat capacities. For 19 oxide and nitride films the median was 0.8 too, but that range was 0.5 to 1.6, and it predicted the changes between one laboratory's films no better than assuming none. In–Zn and In–Ga–Zn oxides read 0.45 to 0.75, and no oxide of Hf or Zr could be checked. Other temperatures are nearly unchecked, and the cold values can be much lower still, as Si₃N₄'s was at 100 K.", "at_300_k_w_per_m_k": 0.645, "along_x_y_and_z_at_300_k_w_per_m_k": [0.697, 0.621, 0.618], "by_temperature_w_per_m_k": {"100 K": 0.357, "150 K": 0.473, "200 K": 0.552, "250 K": 0.607, "300 K": 0.645, "400 K": 0.693, "500 K": 0.72, "600 K": 0.737}}, "dielectric_response": {"method": "Perturbation theory in r²SCAN+rVV10 by our DFT code, on a shifted 2×2×2 mesh, with the ions' part from the harmonic modes at Γ. One soft mode can dominate that part in a cell.", "known_error": "These weren't themselves checked against measurements. In 356 oxide cells both constants were a median 2% above those of a method in VASP, whose static constant erred by about 25% against measured oxides. That one was 1.6 to 1.8 times too high for five of nine films with much La or Zr, and only 0.4 to 0.6 of the four highest measured constants, those of Nb₂O₅, SrTa₂O₆, LaLuO₃ and a bismuth borate.", "electronic_dielectric_constant": 3.71, "static_dielectric_constant": 11.1, "mean_born_charges_e": {"In": 3.33, "O": -1.95, "Si": 3.24, "Sn": 4.01}}, "run_times": ["r²SCAN+rVV10 relaxation, perturbation theory with a field and Allen–Feldman sums in our DFT code (96 atoms): 552 s on 16 vCPUs (AMD EPYC)."]}